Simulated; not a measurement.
{"formula": "Ge3As2P", "space_group": "C2/m", "property": "band gap under pressure", "method": {"name": "r²SCAN+rVV10, from cells of slightly less and more volume with the shape and atoms relaxed, at 0 K", "program": "dft", "known_error": "In our tests of r²SCAN on nine mostly stiff crystals without moments, the gap's dE/d ln V was on average 1.0 eV from the measured one and its dE/dP 7 meV per GPa, though a soft crystal's error per GPa can be many times that."}, "notes": ["Its molecules, chains or layers are only weakly bound to one another, so the modulus, and any slope per GPa, is rough."], "caution": "Some of these results are doubtful; see the notes after them.", "values": {"gap_slope_with_pressure_meV_per_GPa": null, "gap_slope_with_log_volume_eV": null, "least_direct_gap_slope_with_log_volume_eV": null, "hydrostatic_bulk_modulus_GPa": 23.4}, "structure": {"cell": {"a": 15.843, "b": 3.729, "c": 9.525, "beta": 103.19}, "sites": [["Ge", "4i", 0.0681, 0, 0.0917], ["Ge", "4i", 0.2554, 0, 0.709], ["Ge", "4i", 0.3701, 0, 0.5745], ["As", "4i", 0.0331, 0, 0.3331], ["As", "4i", 0.3419, 0, 0.9566], ["P", "4i", 0.339, 0, 0.3226]], "relaxed_in": "r²SCAN+rVV10", "starting_structure": "a calculated one, made by putting other elements into a structure from the Materials Project or the Crystallography Open Database and relaxing it with the learned potential PET-OMat"}, "ground_state": {"method": "r²SCAN+rVV10", "program": "dft", "energy_above_hull_meV_per_atom": 1, "band_gap_eV": 0.65, "magnetic_order": "none"}, "notes_on_the_results": {"notes": ["With 2% less and more volume (steps of 0.02 in ln V), and the shape and atoms relaxed, the pressure changes by +0.52 and −0.42 GPa, which is a bulk modulus of 23.4 GPa. Each 1% of volume changes a by 0.72%, b by 0.03% and c by 0.44%, and the angles too.", "The r²SCAN+rVV10 gap changes by −50 meV when squeezed and by +72 meV when stretched. Those make no single slope. The squeezed side alone gives a dE/d ln V of 2.52 eV and the stretched side 3.59, and neither counts as a result.", "The least direct gap changes by −48 meV when squeezed and by +69 meV when stretched. Those make no single slope. The squeezed side alone gives a dE/d ln V of 2.42 eV and the stretched side 3.45, and neither counts as a result.", "The remaining notes are on the crystal's structure and ground state.", "At its size, the gap in r²SCAN+rVV10 is typically 20 to 40% too narrow, by our tests, and can be under half the real one."]}, "run_times": {"this_property": ["r²SCAN+rVV10 relaxation in a fixed cell, 9 runs (12 atoms, 144 k-points): from 10 s (3 steps) to 23 s (4 steps) on 16 vCPUs (AMD EPYC), summing to 2.5 min.", "r²SCAN+rVV10 single point with band energies, 3 runs (12 atoms, bands at 62 k-points): from 11 s (108 k-points) to 14 s (96 k-points) on 16 vCPUs (AMD EPYC), summing to 37 s.", "Together these used 49 vCPU-minutes."]}}